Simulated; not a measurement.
{"formula": "BaSi2", "space_group": "Pnma", "property": "refractive index and optical absorption", "method": {"name": "r²SCAN by independent particles, moved to HSE06's gap, without excitons, local fields, phonons or spin–orbit coupling", "program": "dft", "known_error": "In our tests on 54 crystals with direct gaps over 1.2 eV, it missed the refractive index measured below the gap by 3% on average, while Abbe numbers were about a quarter too high, and absorption near the edge was often only half the measured."}, "notes": ["The onsets share the error of HSE06's gap. In our tests on 150 semiconductors to which it gave 1 to 4 eV, HSE06 missed the measured gap by 0.3 eV on average, and was up to about 1 eV too narrow in ionic ones.", "Coordinates of k are in the reciprocal axes of the conventional cell."], "caution": "Some of these results are doubtful; see the notes after them.", "values": {"refractive_index_at_long_wavelengths": 3.38, "electronic_permittivity": 11.5, "refractive_index_at_589_nm": 4.21, "refractive_index_at_589_nm_by_polarisation": {"along a": 3.75, "along b": 4.5, "along c": 4.36}, "birefringence_at_long_wavelengths": 0.041, "birefringence_at_589_nm": 0.745, "abbe_number": null, "onset_of_direct_absorption_at_1_per_μm_eV": 1.43, "onset_above_band_gap_eV": 0.15, "onset_of_direct_absorption_at_10_per_μm_eV": 1.78, "direct_absorption_at_589_nm_per_μm": 19, "efficiency_of_an_ideal_solar_cell_0.5_μm_thick_by_direct_absorption_percent": 28.3}, "structure": {"cell": {"a": 9.019, "b": 6.762, "c": 11.605}, "sites": [["Ba", "4c", 0.0142, 0.25, 0.1923], ["Ba", "4c", 0.3418, 0.25, 0.9047], ["Si", "4c", 0.1981, 0.25, 0.4667], ["Si", "4c", 0.4142, 0.25, 0.5897], ["Si", "8d", 0.1948, 0.0733, 0.6445]], "relaxed_in": "r²SCAN", "starting_structure": "a calculated one from the Materials Project"}, "ground_state": {"method": "r²SCAN", "program": "dft", "energy_above_hull_meV_per_atom": 0, "magnetic_order": "none"}, "notes_on_the_results": {"notes": ["Every transition is moved up by 0.26 eV, which makes the least direct gap 1.41 eV, as in HSE06. The band gap in HSE06 is 1.28 eV, and without phonons nothing is absorbed between the two.", "The transition across r²SCAN's least direct gap, at a point near k = (0, 0.4, 0), is weak: its Kane energy 2|p|²/m is 0.61 eV, as a mean over polarisations (1.8 along a, 0.00 along b and 0.00 along c). The first transition at that point whose mean Kane energy is 1 eV or more lies 0.90 eV higher.", "Some polarisation reaches 1 per μm at 1.41 eV, and at 1.60 eV all of them do, a spread of 0.20 eV. By axis, it is first reached at 1.41 eV along a, 1.60 eV along b and 1.55 eV along c.", "Up to 8 eV, the mean ε₂, smoothed, has a peak of 18 at 2.8 eV.", "Light of 589 nm lies above the direct gap, so the index there is the real part of a complex one, which we haven't tested and which can change fast with the wavelength. The mean index rises by 0.0673 from 656 to 486 nm, for an Abbe number of 47.8, which doesn't count, since the crystal absorbs at or near those wavelengths.", "Sunlight (AM1.5G) offers 36.4 mA/cm² above the band gap of 1.28 eV, of which a film 500 nm thick on a mirror, with no reflection at its front, absorbs 31.4 by direct transitions. With only the radiative loss of a perfect absorber with that gap, a film's efficiency would be 28.3%.", "The remaining notes are on the crystal's structure and ground state.", "At its size, the gap in r²SCAN is typically 20 to 40% too narrow, by our tests, and can be under half the real one."]}, "run_times": {"this_property": ["HSE06 single point with band energies (24 atoms, 18 k-points, bands at 2 k-points): 24 s on 32 vCPUs (AMD EPYC).", "r²SCAN single point with independent-particle optics, 2 runs (24 atoms, 24 k-points): 42 s (1 k-point for the optics, 78 empty bands) and 13 min (164 empty bands) on 4 vCPUs (AMD EPYC).", "Together these used 69 vCPU-minutes."]}}